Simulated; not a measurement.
{"formula": "VSiF6", "space_group": "R-3", "property": "phonon spectrum", "method": {"name": "harmonic phonons by finite displacements in r²SCAN+U", "program": "The DFT code for the forces and phonopy 4.13 for the interpolation, with our own scripts for the force constants and sums", "known_error": "In our tests of r²SCAN on magnetic insulators, mostly with a U, the highest optical frequency at Γ, without any longitudinal shift, was typically 1% from the measured one and at worst 35% (17 crystals), and the entropy, which lacks the spins' part, up to 22% too low (4)."}, "notes": ["The force constants are from frozen waves at 8 distinct wavevectors, on a superlattice that is at least 14 Å across.", "The LO–TO splitting is from Born charges and ε∞ found by perturbation theory with PBEsol+U, on the crystal as relaxed in PBEsol+U, with a U of 2.4 eV on V, so the longitudinal modes and the highest frequency are less sure than the rest.", "The optical frequencies at Γ are without the shift of the longitudinal modes.", "The sums over the modes are given whether or not the crystal survives to each temperature, and leave out anharmonicity, thermal expansion and the spins' part.", "An instability between the calculated wavevectors could be missed, as could a weak one to a uniform strain.", "The Debye temperature is that of a Debye spectrum with the same mean frequency, and can lie far from the usual one, which rests on the sound waves.", "The dispersion's lines are in the reciprocal axes of the conventional cell, and run from Γ up to the wave that doubles the primitive cell. A point with * is interpolated, which is least sure for the lowest branches, and can make a real mode imaginary. At ζ = 0 the longitudinal modes have their shift for that direction.", "Wavevectors q are in the reciprocal axes of the conventional cell.", "The remaining notes are on the crystal's structure and ground state.", "In our tests on five chlorides and bromides, the gap in r²SCAN with a U was up to 1.5 eV too narrow. We have tested no fluoride, whose gap may be several eV too narrow.", "r²SCAN+U can choose the wrong magnetic order, or give one to a crystal that really has none."], "caution": "The crystal's structure or ground state is in some doubt; see the notes after the results.", "structure": {"cell": {"a": 4.933, "c": 13.118}, "sites": [["V", "3a", 0, 0, 0], ["Si", "3b", 0, 0, 0.5], ["F", "18f", 0.027, 0.2925, 0.5744]], "relaxed_in": "r²SCAN+U (U = 1 eV on V)", "starting_structure": "a calculated one from the Alexandria database"}, "values": {"has_imaginary_modes": false, "highest_frequency_cm-1": 849, "optical_frequencies_at_gamma_cm-1": [133, 133, 198, 241, 243, 243, 302, 302, 340, 391, 408, 408, 488, 507, 507, 515, 515, 703, 703, 704, 710], "highest_longitudinal_frequency_at_gamma_cm-1": 849, "frequencies_at_zone_boundary_cm-1": {"q = (0, 1/2, 1)": [94, 96, 122, 133, 140, 182, 214, 235, 243, 294, 304, 345, 372, 390, 410, 498, 515, 520, 537, 584, 698, 716, 717, 746], "q = (1/2, 0, 1/2)": [100, 114, 127, 141, 149, 174, 250, 263, 265, 279, 312, 315, 384, 412, 426, 472, 497, 512, 515, 516, 706, 711, 717, 827], "q = (0, 0, 3/2)": [113, 113, 140, 141, 141, 175, 256, 256, 274, 274, 300, 319, 405, 413, 413, 485, 494, 494, 514, 514, 708, 710, 710, 848]}, "dispersion_cm-1": {"(ζ, 0, 0)": {"ζ = 0": [0, 0, 0, 133, 133, 198, 241, 243, 251, 302, 331, 340, 391, 408, 408, 488, 507, 515, 515, 521, 703, 704, 710, 835], "ζ = 3/8*": [72, 104, 115, 136, 146, 180, 241, 253, 272, 286, 295, 336, 384, 408, 417, 478, 503, 513, 519, 528, 701, 714, 715, 816], "ζ = 3/4": [74, 104, 126, 148, 159, 170, 229, 257, 273, 285, 297, 328, 388, 405, 416, 485, 499, 514, 519, 531, 704, 712, 722, 812], "ζ = 9/8*": [78, 97, 119, 143, 148, 179, 241, 249, 276, 287, 292, 336, 396, 409, 411, 487, 500, 507, 515, 525, 701, 710, 715, 832], "ζ = 3/2": [94, 96, 122, 133, 140, 182, 214, 235, 243, 294, 304, 345, 372, 390, 410, 498, 515, 520, 537, 584, 698, 716, 717, 746]}, "(ζ, ζ, 0)": {"ζ = 0": [0, 0, 0, 133, 133, 198, 241, 243, 251, 302, 331, 340, 391, 408, 408, 488, 507, 515, 515, 521, 703, 704, 710, 835], "ζ = 1/6*": [55, 87, 101, 133, 139, 186, 236, 253, 267, 288, 316, 331, 387, 412, 413, 479, 500, 514, 517, 530, 702, 709, 714, 821], "ζ = 1/4": [79, 109, 116, 143, 151, 176, 229, 252, 278, 281, 301, 329, 382, 409, 415, 477, 505, 515, 517, 539, 702, 713, 722, 805], "ζ = 1/3*": [98, 110, 114, 147, 157, 172, 222, 238, 272, 285, 302, 333, 378, 401, 412, 484, 510, 520, 522, 553, 700, 716, 731, 777], "ζ = 1/2": [94, 96, 122, 133, 140, 182, 214, 235, 243, 294, 304, 345, 372, 390, 410, 498, 515, 520, 537, 584, 698, 716, 717, 746]}, "(0, 0, ζ)": {"ζ = 0": [0, 0, 0, 133, 133, 198, 243, 243, 258, 302, 302, 376, 391, 408, 408, 490, 507, 507, 515, 515, 703, 703, 704, 849], "ζ = 3/8*": [38, 38, 52, 134, 134, 194, 244, 244, 263, 300, 300, 367, 396, 409, 409, 489, 505, 505, 516, 516, 703, 703, 704, 848], "ζ = 3/4*": [73, 73, 95, 139, 139, 187, 246, 246, 274, 293, 293, 351, 402, 410, 410, 488, 500, 500, 517, 517, 706, 706, 706, 847], "ζ = 9/8*": [100, 100, 126, 141, 141, 180, 252, 252, 282, 282, 288, 332, 404, 412, 412, 486, 496, 496, 515, 515, 707, 709, 709, 848], "ζ = 3/2": [113, 113, 140, 141, 141, 175, 256, 256, 274, 274, 300, 319, 405, 413, 413, 485, 494, 494, 514, 514, 708, 710, 710, 848]}}, "density_of_states": {"bin_width_cm-1": 50, "percent_of_modes": [1, 5, 12, 7, 8, 11, 7, 5, 7, 5, 15, 1, 0, 2, 11, 2, 2]}, "mean_frequency_cm-1": 380, "mean_frequency_by_element_cm-1": {"V": 258, "Si": 568, "F": 370}, "debye_temperature_of_the_mean_frequency_K": 730, "widest_gap_cm-1": 114, "branch_groups": [{"branches": 6, "range_cm-1": [0, 198], "kinetic_energy_percent": {"F": 81, "V": 11}}, {"branches": 9, "range_cm-1": [214, 426], "kinetic_energy_percent": {"F": 75, "V": 24}}, {"branches": 5, "range_cm-1": [472, 584], "kinetic_energy_percent": {"F": 81, "Si": 14}}, {"branches": 4, "range_cm-1": [698, 849], "kinetic_energy_percent": {"F": 57, "Si": 42}}], "zero_point_energy_meV_per_atom": 70.8, "vibrational_free_energy_meV_per_atom": {"50 K": 71, "100 K": 69, "200 K": 61, "298 K": 46, "600 K": -37, "1000 K": -201}, "vibrational_entropy_J_per_K_mol_atoms": {"50 K": 1.1, "100 K": 4.3, "200 K": 11.7, "298 K": 18.3, "600 K": 33.0, "1000 K": 45.1}, "isochoric_heat_capacity_J_per_K_mol_atoms": {"50 K": 2.6, "100 K": 7.2, "200 K": 14.4, "298 K": 18.5, "600 K": 22.9, "1000 K": 24.2}, "isochoric_specific_heat_at_298_K_J_per_g_K": 0.767, "mean_on_site_force_constant_N_per_m": {"V": 239, "Si": 625, "F": 197}, "rms_displacement_along_one_axis_at_298_K_Å": {"V": 0.081, "Si": 0.078, "F": 0.106}, "rms_displacement_along_one_axis_at_0_K_Å": {"V": 0.041, "Si": 0.042, "F": 0.06}, "rms_displacement_by_axis_at_298_K_Å": {"V": {"c": 0.078, "perpendicular to c": 0.082}, "Si": {"c": 0.075, "perpendicular to c": 0.079}, "F": {"c": 0.108, "perpendicular to c": 0.106}}}, "ground_state": {"method": "r²SCAN+U", "program": "dft", "energy_above_hull_meV_per_atom": 0, "magnetic_order": "ferromagnetic", "kind_of_order_is_decided_in_this_method": false}, "notes_on_the_results": {"notes": ["The zone's boundary is listed only where a wave doubles the cell. The softest mode there has 59% of its kinetic energy on F, 25% on V and 16% on Si, and moves the atoms mostly perpendicular to c.", "The forces are those of its calculated ferromagnetic order at 0 K.", "The remaining notes are on the crystal's structure and ground state.", "The magnetic order is undecided, since the lowest states are too close to rank with confidence.", "The gap depends on the order: in r²SCAN+U and on the same k-points, another state, with opposed spins and no net moment, has a gap that is 0.12 eV wider."]}, "run_times": {"this_property": ["r²SCAN+U single point, 11 runs (8 atoms, 128 k-points, spin-polarised): 12 to 20 s each on 4 vCPUs (AMD EPYC), summing to 2.9 min.", "r²SCAN+U single point, 80 runs (spin-polarised): from 9 s (16 atoms, 64 k-points) to 28 s (32 atoms, 32 k-points) on 16 vCPUs, summing to 24 min.", "PBEsol+U single point, 2 runs (8 atoms, spin-polarised): 5 s (100 k-points) and 10 s (432 k-points) on 4 vCPUs (AMD EPYC).", "PBEsol+U relaxation (8 atoms, 100 k-points, spin-polarised, 6 steps): 11 s on 4 vCPUs (AMD EPYC).", "PBEsol+U single point with band energies, 3 runs (8 atoms, 432 k-points, spin-polarised): from 12 s (bands at 30 k-points) to 21 s (bands at 146 k-points) on 4 vCPUs (AMD EPYC), summing to 48 s.", "PBEsol+U DFPT permittivity and Born charges with their ground state (8 atoms, 98 k-points, further k-points of its own for the field's response, spin-polarised): 12 s on 16 vCPUs (AMD EPYC).", "phonopy, phonon spectrum and thermal properties from given force constants (8 atoms): 4 s on 4 vCPUs (AMD EPYC).", "phonopy, phonon density of states from given force constants (8 atoms): 3 s on 4 vCPUs (AMD EPYC).", "phonopy, phonon dispersion from given force constants (8 atoms): 1 s on 4 vCPUs (AMD EPYC).", "Together these used 6.7 vCPU-hours."]}}